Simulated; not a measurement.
{"formula": "Pb2HgO2IBr", "space_group": "Cm", "property": "refractive index and optical absorption", "method": {"name": "r²SCAN+rVV10 by independent particles, moved to HSE06's gap, without excitons, local fields, phonons or spin–orbit coupling", "program": "dft", "known_error": "In our tests on 54 crystals with direct gaps over 1.2 eV, it missed the refractive index measured below the gap by 3% on average, while Abbe numbers were about a quarter too high, and absorption near the edge was often only half the measured."}, "notes": ["If p, d or f levels of Pb, Hg and I form a band edge, spin–orbit coupling mixes them, which can brighten a weak or forbidden transition, though not one that parity forbids.", "The onsets share the error of HSE06's gap. In our tests on ten halides of Tl or Pb, HSE06 without spin–orbit coupling missed the measured gap by 0.3 eV on average, either way.", "In our tests on five halides of Tl or Pb, HSE06's gap with the coupling was 0.4 to 1.0 eV narrower than the measured one.", "Coordinates of k are in the reciprocal axes of the conventional cell.", "The remaining notes are on the crystal's structure and ground state.", "The gap in r²SCAN+rVV10 is typically 20 to 30% too narrow, by our tests.", "With spin–orbit coupling a gap in r²SCAN+rVV10 is usually too narrow, so it needn't be nearer the real one than the gap without."], "caution": "Some of these results are doubtful; see the notes after them.", "structure": {"cell": {"a": 11.994, "b": 4.037, "c": 8.464, "beta": 123.58}, "sites": [["Pb", "2a", 0, 0, 0], ["Pb", "2a", 0.3702, 0, 0.5529], ["Hg", "2a", 0.1838, 0, 0.7707], ["O", "2a", 0.3759, 0, 0.8332], ["O", "2a", 0.9949, 0, 0.7178], ["I", "2a", 0.7685, 0, 0.1297], ["Br", "2a", 0.6233, 0, 0.4469]], "relaxed_in": "r²SCAN+rVV10", "starting_structure": "a calculated one from the Open Quantum Materials Database"}, "values": {"refractive_index_at_long_wavelengths": 2.4, "electronic_permittivity": 5.74, "refractive_index_at_589_nm": 2.53, "refractive_index_at_589_nm_by_polarisation": {"nearly perpendicular to the ab plane": 2.44, "along b": 2.52, "at 8° from a": 2.63}, "birefringence_at_long_wavelengths": 0.156, "birefringence_at_589_nm": 0.191, "abbe_number": 13, "onset_of_direct_absorption_at_1_per_μm_eV": 3.36, "onset_above_band_gap_eV": 0.53, "onset_of_direct_absorption_at_10_per_μm_eV": 3.75, "direct_absorption_at_589_nm_per_μm": 0, "efficiency_of_an_ideal_solar_cell_0.5_μm_thick_by_direct_absorption_percent": 1.7}, "ground_state": {"method": "r²SCAN+rVV10", "program": "dft", "energy_above_hull_meV_per_atom": 4, "magnetic_order": "none"}, "notes_on_the_results": {"notes": ["Every transition is moved up by 0.63 eV, which makes the least direct gap 3.23 eV, as in HSE06. The band gap in HSE06 is 2.83 eV, and without phonons nothing is absorbed between the two.", "The transition across r²SCAN+rVV10's least direct gap, at the zone-boundary point k = (0, 0, 0.5), is weak: its Kane energy 2|p|²/m is 0.15 eV, as a mean over polarisations. The first transition at that point whose mean Kane energy is 1 eV or more lies 0.69 eV higher.", "The polarisations' onsets lie close together: their spread, from where one reaches 1 per μm to where all do, is 0.07 eV.", "Up to 10 eV, the mean ε₂, smoothed by 0.1 eV, has peaks of 8.5 at 4.7 eV and 8.0 at 7.1 eV.", "Sunlight (AM1.5G) offers 2.9 mA/cm² above the band gap of 2.83 eV, of which a film 500 nm thick on a mirror, with no reflection at its front, absorbs 0.8 by direct transitions. With only the radiative loss of a perfect absorber with that gap, a film's efficiency would be 1.7%. With so indirect a gap a real film also absorbs with a phonon's help, as silicon does, and could be far more efficient.", "Spin–orbit coupling, which is left out, narrows the least direct gap by 0.41 eV, and may move the onsets by as much. A solar cell's efficiency could be far from this one."]}, "run_times": {"this_property": ["HSE06 single point with band energies (7 atoms, 72 k-points, bands at 6 k-points): 12 s on 16 vCPUs (AMD EPYC).", "r²SCAN+rVV10 single point with independent-particle optics (7 atoms, 108 k-points, 74 bands, k·p interpolation between the k-points): 81 s on 4 vCPUs (Intel Xeon).", "r²SCAN+rVV10 single point with independent-particle optics (7 atoms, 108 k-points, 1 k-point for the optics, 15 empty bands): 50 s on 4 vCPUs (Intel Xeon).", "Together these used 12 vCPU-minutes."]}}